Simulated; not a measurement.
{"defect": "Mg in place of Si", "place": "3.2 Å from the electrode's outer plane at interface 1, in the amorphous SiO₂", "stack": "amorphous SiO₂ between Mo(110) electrodes with 1.8 more O per nm²", "series": ["Mg in place of the oxide's cation, in a stack of amorphous SiO₂ between Mo(110) electrodes with 1.8 more O per nm², by its depth", "Impurities in place of the oxide's cation at interface 1, in a stack of amorphous SiO₂ between Mo(110) electrodes with 1.8 more O per nm², by the element", "Mg in place of the oxide's cation at the interface, for amorphous SiO₂ between electrodes, by the electrode"], "model": "The clean cell has 210 atoms and an area of 112 Å², with sides of 10.3 and 10.9 Å. It repeats the electrode and the oxide with no vacuum, so it's a shorted capacitor with two interfaces, whose outer planes of metal are 19.5 Å apart. The electrode is 5 atomic planes of bcc Mo(110). It has r²SCAN's lattice. The oxide has 2 O atoms beyond its formula for each interface. The learned potential PET-MAD melted the oxide and cooled it over 19 ps to its bulk's density, with springs that kept the electrode whole, the silica fully bonded and the layers from mixing. r²SCAN took the lowest of 2 such stacks, tried 14 local disturbances on it (none of the last round lowered it by over 0.06 eV), and relaxed its atoms and period. It is one model, and a real interface has many structures. A barrier comes from a straight line through the oxide's inner potentials, extended towards the metal, though in a glass they can bend. ", "method": "Plane-wave PAW DFT, with waves that fade out about a cutoff of 510 eV and end at 561, a shifted 2×2×1 k-mesh and 0.2 eV of Gaussian smearing, extrapolated to none. The meta-GGA r²SCAN relaxed all the atoms. The screened hybrid HSE06, the meta-GGA LAK and the GGA PBEsol are single points on its structures. Each functional's last run had a search for lower electronic states, and a free spin unless a note says otherwise. A hybrid gives the oxide the widest gap of these, and is the least suited to the metal. The learned potential PET-MAD relaxed 29 starts at this site. r²SCAN relaxed 3 of the resulting forms. Before r²SCAN's lowest form was chosen, another learned potential relaxed 64 distortions of the best so far, and r²SCAN relaxed 3 of the new forms that it gave. The lattice is the clean stack's. Every formation energy includes r²SCAN's step to a 4×4×1 mesh, which is −0.08 eV. The oxide's band edges are its bulk's in the same functional, lined up by the potential at its inner atoms. A glass's lie in the tails of its bands. The cell is neutral, so any charge on the defect comes from the electrodes, whose Fermi level sets it. Every value is for this cell's 8.9 × 10¹³ defects per cm², with no correction to a lone defect. Inside the oxide that density favours smaller charges, lowers a positive defect's levels and raises a negative one's. No value has vibrations or temperature.", "known_errors": "Against 10 measured barriers for electrons, in stacks with stoichiometric interfaces, HSE06 was 1.34 eV off on average (42% of their size), mostly too low. That failed our check, as it did no better between like cases than predicting no change. Against 8 measured barriers for electrons, in stacks with oxidised interfaces, HSE06 was 0.80 eV off on average (25% of their size), mostly too low. That failed our check, as it did no better between like cases than predicting no change. A defect's shift of the barrier had the measured sign in 9 of 9 cases in HSE06, as a median over sites, though 7 of those medians were under 0.1 eV. No formation energy or size of a shift was checked. Where this model's barriers differ from a real gate's, a defect inside the oxide can take another charge there, and its energy differs by about its charge times that. In r²SCAN, doubling the cell's area (at one k-point) lowered the formation energies of charged defects inside the oxide by 0.07 to 0.21 eV in HfO₂ (four cases, averaging 3.5% of their mean size) and by 0.4 to 0.5 eV in SiO₂ (three, 23%). It moved two in amorphous Al₂O₃ by −0.1 and +0.7 eV, the second of which had rebuilt the small cell's glass, and two at an interface by up to 0.06 eV. A harder search, from other random starts, agreed within 0.02 eV in 22 of 23 sampled cases, and lowered one O vacancy in a glass by 1.4 eV (23%). Both used only PET-MAD. Further starts from another learned potential lowered 5 of 50 cases by over 0.1 eV, by a median of 0.4 eV (19%) and up to 4.8, and the method says whether this case had those. No search annealed, so a lower form can still be missed, above all in a glass.", "notes": ["In r²SCAN O163, O110 and O190 have moved in a chain, so in effect one O has left its site, 3.6 Å from the electrode's outer plane at interface 1, in the amorphous SiO₂, for a place 4.3 Å away and 1.4 Å from the electrode's outer plane at interface 1. O193 also moved by over 1.7 Å. So the values are of the defect together with that rearrangement.", "In r²SCAN the bonding also changed over 5 Å from the defect (Mo7–O154 and Mo80–O182), which is particular to this model, and the bands' shifts include that dipole. Atoms there moved by up to 1.1 Å, so in another cell the energy could differ by half an eV or more."], "conventions": "A formation energy exchanges atoms with hcp Mg and Si. A solid element has its r²SCAN structure and no spin, and a hybrid's energy for a metal is a doubtful zero. Edges and peaks count from the Fermi level, and the near atoms' places from the defect, with z rising through the oxide from interface 1 to 2. The barrier runs from the Fermi level to the oxide's conduction edge. The bands' shift fades towards a far electrode because the two are shorted. The barrier's shift follows that of the bands back to the nearer interface, and a positive one raises the electrode's effective work function. A peak is one in the density of Kohn–Sham states on the oxide's atoms near the defect, between −5 and +2.8 eV, and isn't a charge transition level. An orbital of both spins that lay wholly on those atoms would count as two states.", "the_site_in_the_clean_stack_in_r²SCAN": [{"atom": "Si175", "bonds_angstrom": ["O 1.63", "O 1.63", "O 1.66", "O 1.68"], "bader_charge": 3.31}], "formation_energy_eV": {"HSE06": -2.32, "LAK": -2.33, "r²SCAN": -2.25, "PBEsol": -2.18}, "electron_barrier_of_the_clean_interface_eV": {"HSE06": 3.04, "LAK": 2.46, "r²SCAN": 2.7, "PBEsol": 2.35}, "agreement_of_the_functionals": {"formation_energy": "the same sign in all, with a spread of 0.15 eV, or 7% of its mean size", "shift_of_the_barrier": "the same sign in all, with a spread of 0.02 eV, or 20% of its mean size"}, "relaxed_structure": {"r²SCAN": {"bonds_angstrom": {"Mg211": {"O106": 1.84, "O190": 1.96, "O110": 1.99}}, "new_bonds_between_host_atoms_angstrom": {"Mo7–O154": 2.3, "Mo72–O190": 2.17, "Mo73–O163": 2.52, "Mo75–O190": 2.14, "Mo76–O193": 2.04, "Mo79–O190": 2.04, "Mo80–O182": 2.33, "Mo80–O193": 2.06, "Si92–O191": 1.61, "Si161–O163": 1.72}, "broken_bonds_angstrom": {"Mo72–O193": 3.29, "Mo73–O110": 4.06, "Si92–O163": 3.69, "Si161–O190": 3.22}, "largest_move_of_a_host_atom_angstrom": {"within 5 Å": 2.62, "beyond": 1.07}, "near_atoms_angstrom": {"Mg211": [0.0, 0.0, 0.0], "O106": [1.12, 0.06, 1.46], "O190": [0.75, 0.4, -1.76], "O110": [-1.71, 0.95, 0.37], "Si161": [-2.25, 1.43, -1.23], "Si150": [2.68, -0.02, 1.33], "O193": [0.88, -2.27, -1.86], "Mo72": [-1.0, 0.15, -3.03], "O152": [3.02, -1.35, 0.38], "Si167": [-3.29, 0.55, 0.78], "O191": [3.24, 1.39, 0.64], "O108": [-0.54, -1.41, 3.28], "Mo79": [1.7, -0.83, -3.09], "O185": [-3.34, -1.0, 1.18], "Mo75": [1.37, 1.94, -3.12], "O163": [-3.83, 1.02, -0.68], "O183": [-2.29, 3.06, -1.44]}}}, "other_minima_without_the_electronic_search": {"r²SCAN": [{"eV_higher": 0.16, "bonded_to": "four O"}, {"eV_higher": 0.36, "bonded_to": "four O"}, {"eV_higher": 0.57, "bonded_to": "four O"}, {"eV_higher": 0.7, "bonded_to": "three O and one Mo"}]}, "electrons": {"HSE06": {"oxide_edges_nearest_the_defect_in_the_clean_stack_eV": {"valence": -4.45, "conduction": 3.03}, "those_edges_as_the_layer_of_defects_shifts_them_eV": {"valence": -4.53, "conduction": 2.94}, "peaks_that_it_adds_in_that_gap": [{"eV": -3.88, "state": "filled", "states_on_the_near_atoms": 3.8, "mostly_on": ["O106"]}], "bader_electrons_gained_by_the_electrode": -1.22, "bader_charges": {"Mg211": 1.76, "O106": -1.65, "O190": -1.32, "O110": -1.7}, "their_changes_from_the_clean_stack": {"O106": -0.01, "O190": 0.35, "O110": -0.03}, "spin_on_the_near_atoms_muB": 0.0, "shift_of_the_oxide's_bands_eV_by_distance_from_that_interface": {"4 Å": -0.09, "8 Å": -0.07, "10 Å": -0.07, "13 Å": -0.06, "16 Å": -0.03}}, "LAK": {"oxide_edges_nearest_the_defect_in_the_clean_stack_eV": {"valence": -3.77, "conduction": 2.45}, "those_edges_as_the_layer_of_defects_shifts_them_eV": {"valence": -3.84, "conduction": 2.38}, "peaks_that_it_adds_in_that_gap": [{"eV": -3.2, "state": "filled", "states_on_the_near_atoms": 3.7, "mostly_on": ["O106"]}], "bader_electrons_gained_by_the_electrode": -1.24, "bader_charges": {"Mg211": 1.76, "O106": -1.67, "O190": -1.33, "O110": -1.72}, "their_changes_from_the_clean_stack": {"O106": 0.0, "O190": 0.36, "O110": -0.03}, "spin_on_the_near_atoms_muB": 0.0, "shift_of_the_oxide's_bands_eV_by_distance_from_that_interface": {"4 Å": -0.07, "8 Å": -0.06, "10 Å": -0.06, "13 Å": -0.06, "16 Å": -0.03}}, "r²SCAN": {"oxide_edges_nearest_the_defect_in_the_clean_stack_eV": {"valence": -3.67, "conduction": 2.69}, "those_edges_as_the_layer_of_defects_shifts_them_eV": {"valence": -3.75, "conduction": 2.62}, "peaks_that_it_adds_in_that_gap": [{"eV": -3.11, "state": "filled", "states_on_the_near_atoms": 3.7, "mostly_on": ["O106"]}], "bader_electrons_gained_by_the_electrode": -1.2, "bader_charges": {"Mg211": 1.76, "O106": -1.66, "O190": -1.3, "O110": -1.71}, "their_changes_from_the_clean_stack": {"O106": -0.01, "O190": 0.37, "O110": -0.04}, "spin_on_the_near_atoms_muB": 0.0, "shift_of_the_oxide's_bands_eV_by_distance_from_that_interface": {"4 Å": -0.08, "8 Å": -0.07, "10 Å": -0.06, "13 Å": -0.06, "16 Å": -0.03}}, "PBEsol": {"oxide_edges_nearest_the_defect_in_the_clean_stack_eV": {"valence": -3.29, "conduction": 2.34}, "those_edges_as_the_layer_of_defects_shifts_them_eV": {"valence": -3.36, "conduction": 2.27}, "peaks_that_it_adds_in_that_gap": [{"eV": -2.8, "state": "filled", "states_on_the_near_atoms": 3.7, "mostly_on": ["O106", "O152"]}], "bader_electrons_gained_by_the_electrode": -1.15, "bader_charges": {"Mg211": 1.73, "O106": -1.61, "O190": -1.25, "O110": -1.67}, "their_changes_from_the_clean_stack": {"O106": -0.01, "O190": 0.38, "O110": -0.04}, "spin_on_the_near_atoms_muB": 0.0, "shift_of_the_oxide's_bands_eV_by_distance_from_that_interface": {"4 Å": -0.07, "8 Å": -0.07, "10 Å": -0.06, "13 Å": -0.06, "16 Å": -0.03}}}, "run_times": ["search of the defect's forms with the learned potential PET-MAD (210 atoms): 342 s on 16 vCPUs (Intel Xeon).", "relaxation with r²SCAN, 7 runs (210 atoms): 91 to 536 s each on 16 vCPUs (AMD EPYC, AMD EPYC 9755, Intel Xeon, Intel Xeon 6975P-C).", "single point with r²SCAN, 4 runs (210 atoms): 262 to 1,309 s each on 16 vCPUs (AMD EPYC, Intel Xeon, Intel Xeon 6975P-C).", "relaxations with a learned potential, and not DFT (210 atoms): 13 s on one shared H100.", "relaxation with r²SCAN (210 atoms): 19 s on one H100.", "single point with HSE06 (210 atoms): 191 s on one H200.", "single point with HSE06 (210 atoms): 178 s on one H100.", "single point with LAK, 2 runs (210 atoms): 1,260 to 4,118 s each on 16 vCPUs (AMD EPYC, AMD EPYC 9755).", "single point with PBEsol, 2 runs (210 atoms): 340 to 501 s each on 16 vCPUs (AMD EPYC)."]}